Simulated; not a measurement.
{"formula": "ScHfW4", "space_group": "F-43m", "property": "relaxed structure and formation energy", "method": {"name": "r²SCAN", "program": "our DFT code", "known_error": "On alloys and other crystals with few anions or none in our tests, it missed measured formation enthalpies by 0.05 eV per atom and volumes by 1.5% on average. Its competing phases and elements may have used any of our builds. Put on one zero, their energies agreed within 0.13 meV per atom in nine of ten, but about one magnetic run in fifty ended in another state."}, "notes": ["A learned potential took the relaxation's first steps, and DFT finished it. No distortion of lower symmetry was looked for, except any that an order of spins or orbitals brings, so the crystal may be unstable against one.", "The values with spin–orbit coupling rest on a further run, with no atom moved. All the others leave it out. In our tests on six compounds, our DFT code and VASP differed by 0.01 eV per atom on average in the coupling's effect on the formation energy.", "The hull is built from a list of measured and predicted phases of these elements, in the same method. Most of those were relaxed by a learned potential and then loosely by DFT, which in a few left the potential's cell as it was.", "In our tests the cohesive energies of 22 transition metals missed by 0.4 eV per atom on average, and a compound carries its elements' errors in proportion.", "The states at the Fermi level are averaged over about 0.1 eV.", "Our list of phases has no other structure of this formula, so none was compared."], "structure": {"cell": {"a": 7.592}, "sites": [["Sc", "4a", 0, 0, 0], ["Hf", "4c", 0.25, 0.25, 0.25], ["W", "16e", 0.6252, 0.6252, 0.6252]], "relaxed_in": "r²SCAN", "before_relaxation": {"source": "a calculated one from the Alexandria database", "space_group": "F-43m", "cell": {"a": 7.628}, "sites": [["Sc", "4a", 0, 0, 0], ["Hf", "4c", 0.25, 0.25, 0.25], ["W", "16e", 0.6252, 0.6252, 0.6252]]}}, "values": {"formation_energy_eV_per_atom": -0.037, "energy_above_hull_meV_per_atom": 46, "cohesive_energy_eV_per_atom": 7.08, "band_gap_eV": 0.0, "states_at_fermi_level_per_eV_per_atom": 0.62, "unenhanced_sommerfeld_coefficient_mJ_per_K2_per_mol_of_atoms": 1.45, "density_g_per_cm3": 14.55, "volume_Å3_per_atom": 18.24, "magnetic_order": "none", "formation_energy_with_spin_orbit_eV_per_atom": -0.027, "band_gap_with_spin_orbit_eV": 0.0, "states_at_fermi_level_with_spin_orbit_per_eV_per_atom": 0.58, "dimensions_of_bonding": 3, "is_polar": false, "nearest_neighbours_Å": {"W–W": 2.68, "Hf–W": 3.15, "Sc–W": 3.15}, "neighbours": {"Sc": "12 W at 3.15 Å and 4 Hf at 3.29 Å", "Hf": "12 W at 3.15 Å and 4 Sc at 3.29 Å", "W": "6 W (3 at 2.68 and 3 at 2.69 Å), 3 Sc at 3.15 Å and 3 Hf at 3.15 Å [icosahedron]"}, "lowest_mixture_of_other_formulas": [{"formula": "HfW2", "space_group": "Fd-3m", "share_of_atoms": 0.5, "formation_energy_eV_per_atom": -0.166, "structure_is_from": "the Materials Project"}, {"formula": "W", "share_of_atoms": 0.333}, {"formula": "Sc", "share_of_atoms": 0.167}], "energy_above_that_mixture_meV_per_atom": 46}, "notes_on_the_results": {"notes": ["The formation energy is relative to hcp Sc (ferromagnetic in r²SCAN, unlike the real metal; the moments lower that metal by about 40 meV per Sc atom), hcp Hf and bcc W.", "No lower state came from starting with parallel spins."]}, "run_times": {"relaxation_and_ground_state": ["The learned potential PET-MAD, first guess at the structure, which DFT may not use (6 atoms): 11 s on 4 vCPUs (AMD EPYC).", "Our DFT code, r²SCAN single point, 5 runs (6 atoms): from 7 s (7×7×7 k-mesh, light settings) to 10 s (7×7×7 k-mesh, spin-polarised, light settings) on 4 vCPUs (AMD EPYC), summing to 42 s.", "Our DFT code, r²SCAN relaxation (6 atoms, 7×7×7 k-mesh, 4 steps): 9 s on 4 vCPUs (AMD EPYC).", "Our DFT code, r²SCAN single point with band energies (6 atoms, 432 k-points, bands at 72 k-points): 12 s on 4 vCPUs (AMD EPYC).", "Our DFT code, r²SCAN single point with density of states (6 atoms, 6×6×6 k-mesh, 12×12×12 k-mesh for the density of states): 11 s on 4 vCPUs (AMD EPYC).", "Our DFT code, r²SCAN+SOC single point with density of states (6 atoms, 6×6×6 k-mesh, 12×12×12 k-mesh for the density of states): 12 s on 16 vCPUs (AMD EPYC).", "Together these used 8.9 vCPU-minutes."]}}